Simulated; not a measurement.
{"material": "β-AlIn₀.₅Ga₀.₅O₃/β-Al₁.₂₅Ga₀.₇₅O₃ on β-Al₀.₂₅Ga₁.₇₅O₃(−201)", "family": "junctions of β-Ga₂O₃'s alloys", "design": {"substrate": "beta-Al0.25Ga1.75O3", "face": "-201", "first": "beta-AlIn0.5Ga0.5O3", "second": "beta-Al1.25Ga0.75O3"}, "junction": "β-AlIn₀.₅Ga₀.₅O₃/β-Al₁.₂₅Ga₀.₇₅O₃ on β-Al₀.₂₅Ga₁.₇₅O₃(−201)", "structure": "β-gallia", "substrate": "β-Al₀.₂₅Ga₁.₇₅O₃", "face": "(−201)", "method": {"program": "dft", "version": "0.2.0 for most permittivities and relaxations of superlattices", "settings": "PAW at 520 eV. Each layer is relaxed in r²SCAN as a strained bulk crystal. Its band edges are those of a dielectric-dependent hybrid, which is PBE0 with its share of exact exchange set once to the inverse of the layer's electronic permittivity in r²SCAN. r²SCAN adds the shifts from a finer k-mesh and from spin–orbit coupling. The potentials at the atoms of an r²SCAN superlattice line up the two layers, whose middles are held while the interfaces relax, and the barriers are the mean of its two interfaces'."}, "check_against_measurements": {"summary": "The barrier for electrons was compared with 10 measured junctions of β-(Al,Ga)₂O₃ on β-Ga₂O₃ (Bhuiyan et al., 2020, 2021 and 2023; Wakabayashi et al., 2018), each a valence offset from photoemission plus measured gaps, with up to 52% Al, which was rounded to eighths. Its mean error was 0.07 eV in a value and 0.12 eV in a change between two junctions, but nine of the ten come from one laboratory and are uncertain by 0.15 to 0.2 eV, and four are on (100), which isn't offered here since its calculated value depends by up to 0.2 eV on where the alloy's cell is cut. The barrier for holes, on which the type of alignment rests, failed its check, and the face's effect, alloys with In or more Al, other substrates and the gaps are unchecked.", "properties": {"barrier for electrons": {"bar": "met", "least_change_taken_as_resolved": "0.2 eV"}}, "failed": {"barrier for holes": "an error in a change of 0.133 eV, against a bar of 0.06 and 0.125 for predicting no change"}}, "warnings": "An alloy is one small ordered cell, the interfaces are undoped, and the atoms don't vibrate. Whether a layer could be grown, or would relax its strain, separate or take another structure, is untested.", "definitions": "The barrier for electrons is the second layer's conduction edge less the first's, and that for holes is the first's valence edge less the second's. Of the four methods, the last is the result, and the only one that the check against measurements speaks of. The substrate only sets the lattice in the plane. Strain is positive under tension, against a lattice that in an alloy is interpolated linearly between calculated ones.", "barriers_from_the_first_layer_into_the_second_eV": {"r²SCAN": {"electrons": 0.674, "holes": 0.439}, "HSE06": {"electrons": 0.697, "holes": 0.458}, "dielectric-dependent hybrid": {"electrons": 0.772, "holes": 0.558}, "that hybrid with spin–orbit coupling": {"electrons": 0.772, "holes": 0.557}}, "calculated_alignment": "straddling (type I)", "layers": [{"material": "β-AlIn₀.₅Ga₀.₅O₃", "is_an_ordered_model_of_an_alloy": true, "strains_along_the_cell_vectors_in_the_plane_percent": [-2.08, -1.47], "principal_strains_in_the_plane_percent": [-2.08, -1.47], "strain_along_the_growth_percent": 1.89, "mean_bonds_A": {"In–O": 2.124, "Al–O": 1.964, "Al–O in tetrahedra": 1.787, "Ga–O in tetrahedra": 1.827}, "electronic_permittivity_r2scan": 3.44, "share_of_exact_exchange": 0.291, "orbitals_of_the_edges_r2scan": {"valence": {"O 2s": 0.005, "O 2p": 0.97, "Al 3p": 0.017}, "conduction": {"O 2s": 0.264, "O 2p": 0.139, "In 5s": 0.231, "In 5p": 0.026, "Al 3s": 0.101, "Al 3p": 0.01, "Ga 4s": 0.227}}, "gap_eV": {"r²SCAN": 2.899, "HSE06": 3.973, "dielectric-dependent hybrid": 5.112, "that hybrid with spin–orbit coupling": 5.113}, "structure_before_relaxing_A": {"symbols": ["O", "O", "O", "O", "O", "O", "O", "O", "O", "O", "O", "O", "In", "Al", "In", "Al", "Al", "Ga", "Al", "Ga"], "cell": [[14.667511, 0.0, 0.0], [0.0, 3.023, 0.0], [3.478483, 0.0, 4.743083]], "positions": [[3.29231, 0.0, 1.029249], [10.626066, 1.5115, 1.029249], [13.012638, 0.0, 1.043478], [5.678883, 1.5115, 1.043478], [8.196884, 0.0, 1.256917], [15.530639, 1.5115, 1.256917], [9.949111, 0.0, 3.486166], [2.615355, 1.5115, 3.486166], [5.133356, 0.0, 3.699605], [12.467112, 1.5115, 3.699605], [14.853684, 0.0, 3.713834], [7.519928, 1.5115, 3.713834], [5.007825, 0.0, 0.028458], [12.34158, 1.5115, 0.028458], [13.138169, 0.0, 4.714625], [5.804414, 1.5115, 4.714625], [14.686651, 0.0, 1.826087], [7.352896, 1.5115, 1.826087], [3.459343, 0.0, 2.916996], [10.793099, 1.5115, 2.916996]]}, "structure_after_relaxing_A": {"symbols": ["O", "O", "O", "O", "O", "O", "O", "O", "O", "O", "O", "O", "In", "Al", "In", "Al", "Al", "Ga", "Al", "Ga"], "cell": [[14.667511, 0.0, 0.0], [0.0, 3.023, 0.0], [3.410582, 0.0, 4.781053]], "positions": [[3.070909, 0.0, 1.156009], [10.854895, 1.5115, 0.980172], [13.163554, 0.0, 0.889888], [5.595485, 1.5115, 1.302881], [8.111437, 0.0, 1.350927], [15.43543, 1.5115, 1.303091], [9.966657, 0.0, 3.430126], [2.642664, 1.5115, 3.477961], [4.914539, -0.0, 3.891165], [12.482609, 1.5115, 3.478172], [15.007185, 0.0, 3.625044], [7.223199, 1.5115, 3.800881], [4.938526, -0.0, 0.053369], [12.533112, 1.5115, -0.076389], [13.139568, 0.0, 4.727683], [5.544982, 1.5115, 4.857441], [14.689523, 0.0, 1.824412], [7.261691, 1.5115, 1.96522], [3.388571, 0.0, 2.956641], [10.816402, 1.5115, 2.815833]]}}, {"material": "β-Al₁.₂₅Ga₀.₇₅O₃", "is_an_ordered_model_of_an_alloy": true, "strains_along_the_cell_vectors_in_the_plane_percent": [1.91, 2.2], "principal_strains_in_the_plane_percent": [1.91, 2.2], "strain_along_the_growth_percent": -1.34, "mean_bonds_A": {"Al–O": 1.953, "Al–O in tetrahedra": 1.795, "Ga–O in tetrahedra": 1.848}, "electronic_permittivity_r2scan": 3.28, "share_of_exact_exchange": 0.305, "orbitals_of_the_edges_r2scan": {"valence": {"O 2p": 0.984, "Ga 3d": 0.008}, "conduction": {"O 2s": 0.306, "O 2p": 0.061, "Al 3s": 0.252, "Ga 4s": 0.373}}, "gap_eV": {"r²SCAN": 4.012, "HSE06": 5.128, "dielectric-dependent hybrid": 6.441, "that hybrid with spin–orbit coupling": 6.442}, "structure_before_relaxing_A": {"symbols": ["O", "O", "O", "O", "O", "O", "O", "O", "O", "O", "O", "O", "Al", "Al", "Al", "Al", "Al", "Ga", "Ga", "Ga"], "cell": [[14.667511, 0.0, 0.0], [0.0, 3.023, 0.0], [3.316208, 0.0, 4.538628]], "positions": [[3.257097, 0.0, 0.984882], [10.590852, 1.5115, 0.984882], [12.976938, 0.0, 0.998498], [5.643182, 1.5115, 0.998498], [8.153881, 0.0, 1.202736], [15.487636, 1.5115, 1.202736], [9.829839, 0.0, 3.335892], [2.496083, 1.5115, 3.335892], [5.006782, 0.0, 3.54013], [12.340537, 1.5115, 3.54013], [14.726623, 0.0, 3.553746], [7.392867, 1.5115, 3.553746], [5.006851, 0.0, 0.027232], [12.340607, 1.5115, 0.027232], [12.976868, 0.0, 4.511396], [5.643113, 1.5115, 4.511396], [14.624175, 0.0, 1.747372], [7.29042, 1.5115, 1.747372], [3.359544, 0.0, 2.791256], [10.6933, 1.5115, 2.791256]]}, "structure_after_relaxing_A": {"symbols": ["O", "O", "O", "O", "O", "O", "O", "O", "O", "O", "O", "O", "Al", "Al", "Al", "Al", "Al", "Ga", "Ga", "Ga"], "cell": [[14.667511, 0.0, 0.0], [0.0, 3.023, 0.0], [3.429805, 0.0, 4.532669]], "positions": [[3.286886, -0.0, 0.97137], [10.667602, 1.5115, 0.953561], [13.067551, -0.0, 0.943378], [5.649678, 1.5115, 0.95613], [8.242048, -0.0, 1.15119], [15.493548, 1.5115, 1.196617], [9.860456, 0.0, 3.373321], [2.528651, 1.5115, 3.353487], [5.087055, 0.0, 3.613394], [12.442256, 1.5115, 3.575668], [14.795859, -0.0, 3.517181], [7.443719, 1.5115, 3.573374], [4.970478, -0.0, 0.013348], [12.348059, 1.5115, 0.018943], [13.132461, -0.0, 4.495663], [5.749247, 1.5115, 4.549069], [14.678082, -0.0, 1.71066], [7.333993, 1.5115, 1.703516], [3.430552, 0.0, 2.832492], [10.764982, 1.5115, 2.824322]]}}], "superlattice": {"thicknesses_A": {"β-Al₁.₂₅Ga₀.₇₅O₃": 13.6, "β-AlIn₀.₅Ga₀.₅O₃": 14.3}, "atoms_held": [1, 4, 7, 10, 13, 16, 19, 22, 25, 28, 31, 34, 37, 40, 43, 46, 49, 52, 55, 58, 61, 64, 67, 70, 73, 76, 79, 82, 85, 88, 91, 94, 97, 100, 103, 106, 109, 112, 115, 118], "structure_before_relaxing_A": {"symbols": ["O", "O", "O", "O", "O", "O", "O", "O", "O", "O", "O", "O", "O", "O", "O", "O", "O", "O", "O", "O", "O", "O", "O", "O", "O", "O", "O", "O", "O", "O", "O", "O", "O", "O", "O", "O", "Al", "Al", "Al", "Al", "Al", "Al", "Al", "Al", "Al", "Al", "Al", "Al", "Al", "Al", "Al", "Ga", "Ga", "Ga", "Ga", "Ga", "Ga", "Ga", "Ga", "Ga", "O", "O", "O", "O", "O", "O", "O", "O", "O", "O", "O", "O", "O", "O", "O", "O", "O", "O", "O", "O", "O", "O", "O", "O", "O", "O", "O", "O", "O", "O", "O", "O", "O", "O", "O", "O", "In", "In", "In", "Al", "Al", "Al", "In", "In", "In", "Al", "Al", "Al", "Al", "Al", "Al", "Ga", "Ga", "Ga", "Al", "Al", "Al", "Ga", "Ga", "Ga"], "cell": [[14.667511, 0.0, 0.0], [0.0, 3.023, 0.0], [5.85365, 0.0, 27.941166]], "positions": [[3.286886, 0.0, 0.97137], [6.716691, 0.0, 5.504039], [10.146496, 0.0, 10.036708], [10.667602, 1.5115, 0.953561], [14.097407, 1.5115, 5.48623], [2.859701, 1.5115, 10.018899], [13.067551, 0.0, 0.943378], [1.829845, 0.0, 5.476047], [5.25965, 0.0, 10.008716], [5.649678, 1.5115, 0.95613], [9.079483, 1.5115, 5.488799], [12.509288, 1.5115, 10.021468], [8.242048, 0.0, 1.15119], [11.671853, 0.0, 5.683859], [15.101658, 0.0, 10.216528], [0.826037, 1.5115, 1.196617], [4.255842, 1.5115, 5.729286], [7.685647, 1.5115, 10.261955], [9.860456, 0.0, 3.373321], [13.290261, 0.0, 7.90599], [16.720066, 0.0, 12.438659], [2.528651, 1.5115, 3.353487], [5.958456, 1.5115, 7.886156], [9.388261, 1.5115, 12.418825], [5.087055, 0.0, 3.613394], [8.51686, 0.0, 8.146063], [11.946665, 0.0, 12.678732], [12.442256, 1.5115, 3.575668], [15.872061, 1.5115, 8.108337], [4.634355, 1.5115, 12.641006], [14.795859, 0.0, 3.517181], [3.558153, 0.0, 8.04985], [6.987958, 0.0, 12.582519], [7.443719, 1.5115, 3.573374], [10.873524, 1.5115, 8.106043], [14.303329, 1.5115, 12.638712], [4.970478, 0.0, 0.013348], [8.400283, 0.0, 4.546017], [11.830088, 0.0, 9.078686], [12.348059, 1.5115, 0.018943], [1.110353, 1.5115, 4.551612], [4.540158, 1.5115, 9.084281], [13.132461, 0.0, 4.495663], [1.894755, 0.0, 9.028332], [5.32456, 0.0, 13.561001], [5.749247, 1.5115, 4.549069], [9.179052, 1.5115, 9.081738], [12.608857, 1.5115, 13.614407], [14.678082, 0.0, 1.71066], [3.440376, 0.0, 6.243329], [6.870181, 0.0, 10.775998], [7.333993, 1.5115, 1.703516], [10.763798, 1.5115, 6.236185], [14.193603, 1.5115, 10.768854], [3.430552, 0.0, 2.832492], [6.860357, 0.0, 7.365161], [10.290162, 0.0, 11.89783], [10.764982, 1.5115, 2.824322], [14.194787, 1.5115, 7.356991], [2.957081, 1.5115, 11.88966], [13.360324, 0.0, 14.754016], [16.770906, 0.0, 19.535069], [5.513977, 0.0, 24.316122], [6.476799, 1.5115, 14.578179], [9.887381, 1.5115, 19.359232], [13.297963, 1.5115, 24.140285], [8.785458, 0.0, 14.487895], [12.19604, 0.0, 19.268948], [15.606622, 0.0, 24.050001], [15.8849, 1.5115, 14.900888], [4.627971, 1.5115, 19.681941], [8.038553, 1.5115, 24.462994], [3.733341, 0.0, 14.948934], [7.143923, 0.0, 19.729987], [10.554505, 0.0, 24.51104], [11.057334, 1.5115, 14.901098], [14.467916, 1.5115, 19.682151], [17.878498, 1.5115, 24.463204], [5.588561, 0.0, 17.028133], [8.999143, 0.0, 21.809186], [12.409725, 0.0, 26.590239], [12.932079, 1.5115, 17.075968], [16.342661, 1.5115, 21.857021], [19.753243, 1.5115, 26.638074], [15.203954, 0.0, 17.489172], [18.614536, 0.0, 22.270225], [7.357607, 0.0, 27.051278], [8.104513, 1.5115, 17.076179], [11.515095, 1.5115, 21.857232], [14.925677, 1.5115, 26.638285], [10.629089, 0.0, 17.223051], [14.039671, 0.0, 22.004104], [17.450253, 0.0, 26.785157], [17.512614, 1.5115, 17.398888], [6.255685, 1.5115, 22.179941], [9.666267, 1.5115, 26.960994], [15.227941, 0.0, 13.651376], [3.971012, 0.0, 18.432429], [7.381594, 0.0, 23.213482], [8.155016, 1.5115, 13.521618], [11.565598, 1.5115, 18.302671], [14.97618, 1.5115, 23.083724], [8.761472, 0.0, 18.32569], [12.172054, 0.0, 23.106743], [15.582636, 0.0, 27.887796], [15.834397, 1.5115, 18.455448], [19.244979, 1.5115, 23.236501], [2.1344, 1.5115, 0.076388], [10.311427, 0.0, 15.422419], [13.722009, 0.0, 20.203472], [17.132591, 0.0, 24.984525], [17.551106, 1.5115, 15.563227], [6.294177, 1.5115, 20.34428], [9.704759, 1.5115, 25.125333], [13.677986, 0.0, 16.554648], [17.088568, 0.0, 21.335701], [5.831639, 0.0, 26.116754], [6.438306, 1.5115, 16.41384], [9.848888, 1.5115, 21.194893], [13.25947, 1.5115, 25.975946]]}, "structure_after_relaxing_A": {"symbols": ["O", "O", "O", "O", "O", "O", "O", "O", "O", "O", "O", "O", "O", "O", "O", "O", "O", "O", "O", "O", "O", "O", "O", "O", "O", "O", "O", "O", "O", "O", "O", "O", "O", "O", "O", "O", "Al", "Al", "Al", "Al", "Al", "Al", "Al", "Al", "Al", "Al", "Al", "Al", "Al", "Al", "Al", "Ga", "Ga", "Ga", "Ga", "Ga", "Ga", "Ga", "Ga", "Ga", "O", "O", "O", "O", "O", "O", "O", "O", "O", "O", "O", "O", "O", "O", "O", "O", "O", "O", "O", "O", "O", "O", "O", "O", "O", "O", "O", "O", "O", "O", "O", "O", "O", "O", "O", "O", "In", "In", "In", "Al", "Al", "Al", "In", "In", "In", "Al", "Al", "Al", "Al", "Al", "Al", "Ga", "Ga", "Ga", "Al", "Al", "Al", "Ga", "Ga", "Ga"], "cell": [[14.667511, 0.0, 0.0], [0.0, 3.023, 0.0], [5.85365, 0.0, 27.941166]], "positions": [[3.223481, 0.0, 0.923311], [6.716691, 0.0, 5.504039], [10.145219, 0.0, 10.04515], [10.85736, 1.5115, 0.974367], [14.097407, 1.5115, 5.48623], [2.874262, 1.5115, 9.984115], [13.168929, 0.0, 0.83596], [1.829845, 0.0, 5.476047], [5.253103, 0.0, 10.027558], [5.538222, 1.5115, 0.908028], [9.079483, 1.5115, 5.488799], [12.494543, 1.5115, 10.01574], [8.01352, 0.0, 1.201822], [11.671853, 0.0, 5.683859], [15.106334, 0.0, 10.256315], [0.849315, 1.5115, 1.205155], [4.255842, 1.5115, 5.729286], [7.679267, 1.5115, 10.261074], [9.852374, 0.0, 3.33551], [13.290261, 0.0, 7.90599], [16.932389, 0.0, 12.383302], [2.541505, 1.5115, 3.358937], [5.958456, 1.5115, 7.886156], [9.377487, 1.5115, 12.421332], [5.084875, 0.0, 3.587028], [8.51686, 0.0, 8.146063], [11.872339, 0.0, 12.79772], [12.460308, 1.5115, 3.586898], [15.872061, 1.5115, 8.108337], [4.72223, 1.5115, 12.689993], [14.80132, 0.0, 3.512825], [3.558153, 0.0, 8.04985], [7.022597, 0.0, 12.606572], [7.42347, 1.5115, 3.605152], [10.873524, 1.5115, 8.106043], [14.126441, 1.5115, 12.636652], [4.885901, 0.0, -0.036808], [8.400283, 0.0, 4.546017], [11.81838, 0.0, 9.077233], [12.500157, 1.5115, -0.113587], [1.110353, 1.5115, 4.551612], [4.543956, 1.5115, 9.068145], [13.14799, 0.0, 4.498598], [1.894755, 0.0, 9.028332], [5.386052, 0.0, 13.606897], [5.737549, 1.5115, 4.556487], [9.179052, 1.5115, 9.081738], [12.495041, 1.5115, 13.759375], [14.71373, 0.0, 1.69281], [3.440376, 0.0, 6.243329], [6.876892, 0.0, 10.802858], [7.151066, 1.5115, 1.764242], [10.763798, 1.5115, 6.236185], [14.164121, 1.5115, 10.77156], [3.415982, 0.0, 2.781029], [6.860357, 0.0, 7.365161], [10.278713, 0.0, 11.919777], [10.796998, 1.5115, 2.833408], [14.194787, 1.5115, 7.356991], [3.121796, 1.5115, 11.826791], [13.408054, 0.0, 14.800912], [16.770906, 0.0, 19.535069], [5.506328, 0.0, 24.301702], [6.31933, 1.5115, 14.571509], [9.887381, 1.5115, 19.359232], [13.257055, 1.5115, 24.197196], [8.700769, 0.0, 14.585043], [12.19604, 0.0, 19.268948], [15.599269, 0.0, 24.044077], [16.031234, 1.5115, 14.882538], [4.627971, 1.5115, 19.681941], [8.035556, 1.5115, 24.473965], [3.965265, 0.0, 14.892891], [7.143923, 0.0, 19.729987], [10.516732, 0.0, 24.44147], [11.040383, 1.5115, 14.909715], [14.467916, 1.5115, 19.682151], [17.876245, 1.5115, 24.459966], [5.624863, 0.0, 17.086775], [8.999143, 0.0, 21.809186], [12.176684, 0.0, 26.642452], [12.935134, 1.5115, 17.084621], [16.342661, 1.5115, 21.857021], [19.755395, 1.5115, 26.62261], [15.217414, 0.0, 17.503559], [18.614536, 0.0, 22.270225], [7.405736, 0.0, 26.952602], [8.10498, 1.5115, 17.06083], [11.515095, 1.5115, 21.857232], [14.785915, 1.5115, 26.667084], [10.632269, 0.0, 17.231934], [14.039671, 0.0, 22.004104], [17.417749, 0.0, 26.762336], [17.556747, 1.5115, 17.344675], [6.255685, 1.5115, 22.179941], [9.808884, 1.5115, 26.949456], [15.277513, 0.0, 13.678845], [3.971012, 0.0, 18.432429], [7.392611, 0.0, 23.212966], [8.015711, 1.5115, 13.655667], [11.565598, 1.5115, 18.302671], [14.963814, 1.5115, 23.094209], [8.748675, 0.0, 18.325671], [12.172054, 0.0, 23.106743], [15.549093, 0.0, 27.869255], [15.852229, 1.5115, 18.453414], [19.244979, 1.5115, 23.236501], [2.22659, 1.5115, -0.06174], [10.281527, 0.0, 15.449026], [13.722009, 0.0, 20.203472], [17.124109, 0.0, 24.958866], [17.732517, 1.5115, 15.485737], [6.294177, 1.5115, 20.34428], [9.722376, 1.5115, 25.111031], [13.693043, 0.0, 16.601209], [17.088568, 0.0, 21.335701], [5.834296, 0.0, 26.084579], [6.419745, 1.5115, 16.415172], [9.848888, 1.5115, 21.194893], [13.08649, 1.5115, 26.056899]]}}, "run_times": ["r²SCAN relaxation of a strained layer in the DFT code (20 atoms): 40 s on 16 vCPUs (Intel Xeon).", "r²SCAN bands and permittivity of a strained layer in the DFT code (20 atoms): 69 s on 16 vCPUs (Intel Xeon).", "r²SCAN, HSE06, dielectric-dependent hybrid and spin–orbit levels of a strained layer in the DFT code (20 atoms): 44 s on 16 vCPUs (AMD EPYC).", "r²SCAN relaxation of a strained layer in the DFT code (20 atoms): 49 s on 16 vCPUs (AMD EPYC).", "r²SCAN bands and permittivity of a strained layer in the DFT code (20 atoms): 136 s on 16 vCPUs (AMD EPYC).", "r²SCAN, HSE06, dielectric-dependent hybrid and spin–orbit levels of a strained layer in the DFT code (20 atoms): 35 s on 16 vCPUs (AMD EPYC).", "r²SCAN relaxation of the superlattice (120 atoms): 90 s on 16 vCPUs (Intel Xeon)."]}